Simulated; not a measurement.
{"formula": "LaZn5", "space_group": "Cmmm", "property": "Bader charges", "method": {"name": "r²SCAN, with Bader's analysis of the density", "program": "our DFT code", "known_error": "In our tests on over 100 crystals, our DFT code's and VASP's mean charges of an element differed by 0.01 e in the median, and by about 0.3 e at most, in perchlorates, where our DFT code's match a calculation with all the electrons."}, "notes": ["Sites are numbered by element in the order of the structure's list, and are given only where an element's atoms differ by 0.05 e or more.", "A Bader charge is not an oxidation state: in a salt it's usually smaller, and in an alloy it also counts how the atoms share the space.", "Our own script averages the atoms' charges, and gives any maximum of the density on a bond between two like atoms of a non-metal or metalloid to those atoms.", "Electrons between the atoms, as in an electride, count as an atom's unless the density has a maximum there."], "caution": "The crystal's structure or ground state is in some doubt; see the notes after the results.", "structure": {"cell": {"a": 5.128, "b": 9.814, "c": 4.536}, "sites": [["La", "2a", 0, 0, 0], ["Zn", "2c", 0.5, 0, 0.5], ["Zn", "4i", 0, 0.3292, 0], ["Zn", "4j", 0, 0.2255, 0.5]], "relaxed_in": "r²SCAN", "starting_structure": "a guess, made by putting other elements into a known structure and scaling its cell"}, "values": {"mean_charges_e": {"La": 1.32, "Zn": -0.26}, "charges_of_unlike_sites_e": {"Zn1": -0.22, "Zn2": -0.29, "Zn3": -0.25}, "mean_basin_volumes_Å3": {"La": 23.0, "Zn": 18.2}}, "ground_state": {"method": "r²SCAN", "program": "our DFT code", "energy_above_hull_meV_per_atom": 248, "magnetic_order": "none"}, "notes_on_the_results": {"notes": ["The remaining notes are on the crystal's structure and ground state.", "The crystal's relaxation moved far from the starting structure.", "Another structure of this formula, a measured one (COD 2233312) in space group P6/mmm, lies 247 meV per atom below the crystal."]}, "run_times": {"this_property": ["Our DFT code, r²SCAN single point with Bader charges (6 atoms, 864 k-points): 28 s on 4 vCPUs (Intel Xeon)."]}}